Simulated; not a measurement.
{"material": "amorphous Ge₄₃Si₂₄Se₃₃", "nominal_atomic_percent": {"Ge": 43.0, "Se": 33.0, "Si": 24.0}, "how_its_cells_were_made": "A learned potential (a NEP) cooled 6 melts of about 100 atoms (starting temperature 1200 K) at 0.7 K/ps, under 0.3 GPa, and another, PET-MAD, annealed them. VASP, in r²SCAN+rVV10 without spin, then relaxed each glass's atoms and volume at 0 K. The melts were cooled under a load, which was chosen to bring six trial glasses near their measured densities. So fast a quench leaves more disorder than a real glass has, and the composition may really crystallise or unmix.", "cell": "Number 2 of 6. One cell's values scatter about the glass's.", "atoms_in_the_cell": {"Ge": 43, "Se": 33, "Si": 24}, "structure": {"method": "A learned potential's quench, last relaxed in r²SCAN+rVV10 by our DFT code.", "cubic_cell_side_angstrom": 13.57, "positions_angstrom": {"Ge": [[7.8, 7.83, 5.81], [8.77, 9.59, 4.39], [8.97, 8.94, 7.68], [8.17, 13.57, 3.1], [4.03, 12.49, 9.11], [10.6, 10.02, 6.11], [6.98, 1.95, 4.01], [10.9, 4.3, 9.49], [8.46, 1.82, 10.94], [9.32, 0.51, 9.01], [10.3, 7.05, 12.93], [9.33, 4.73, 12.89], [9.5, 7.7, 9.74], [12.63, 3.83, 3.88], [6.92, 8.76, 0.25], [9.59, 1.09, 12.98], [7.28, 4.5, 0.66], [12.76, 6.0, 6.52], [11.14, 4.16, 7.07], [7.36, 11.56, 4.3], [7.58, 10.19, 11.98], [1.9, 1.87, 8.32], [2.24, 8.8, 10.85], [8.15, 3.91, 3.01], [10.74, 3.09, 0.38], [11.72, 10.72, 11.88], [8.81, 9.16, 1.95], [12.85, 2.67, 12.83], [7.59, 0.41, 0.75], [9.78, 9.18, 11.67], [4.54, 1.52, 4.44], [6.5, 6.51, 12.66], [11.36, 13.17, 11.99], [11.9, 8.05, 5.31], [4.05, 10.63, 10.79], [6.65, 12.09, 6.62], [10.47, 3.09, 2.81], [12.52, 2.74, 10.37], [4.1, 2.53, 2.16], [5.25, 11.03, 3.23], [12.07, 2.29, 5.78], [6.72, 12.52, 12.54], [5.99, 2.39, 0.54]], "Se": [[3.65, 4.89, 1.74], [12.5, 6.7, 12.02], [4.2, 2.55, 8.16], [3.05, 8.73, 1.3], [7.68, 2.53, 6.32], [13.27, 11.79, 3.18], [13.24, 10.48, 9.94], [10.7, 0.32, 5.49], [1.71, 0.01, 0.09], [13.4, 10.1, 13.45], [1.58, 0.82, 4.58], [1.28, 3.78, 13.39], [6.75, 7.04, 2.7], [13.3, 7.21, 8.57], [5.3, 5.01, 5.24], [0.24, 12.35, 6.93], [0.24, 6.75, 2.29], [0.9, 3.72, 9.37], [10.15, 11.03, 1.16], [4.47, 11.68, 13.11], [1.92, 0.05, 9.95], [4.28, 9.49, 4.85], [0.52, 9.14, 5.21], [1.48, 5.58, 5.77], [6.19, 6.04, 8.62], [4.75, 2.38, 12.05], [4.23, 6.92, 11.7], [10.26, 7.13, 1.85], [9.33, 5.58, 6.15], [3.15, 8.31, 8.57], [4.14, 13.06, 2.86], [9.11, 11.78, 9.67], [4.18, 12.05, 6.76]], "Si": [[0.27, 1.89, 2.96], [4.99, 9.91, 1.1], [6.17, 9.72, 10.09], [0.44, 1.05, 6.51], [11.73, 0.52, 9.77], [11.6, 6.51, 9.89], [5.48, 0.82, 8.99], [4.77, 6.07, 3.3], [12.22, 10.3, 1.84], [6.26, 0.98, 11.14], [1.38, 7.28, 4.25], [7.5, 10.67, 8.39], [10.41, 0.72, 3.24], [5.03, 7.69, 9.67], [1.9, 2.04, 1.21], [13.45, 12.6, 9.13], [12.43, 0.13, 2.2], [12.12, 8.15, 2.91], [3.44, 7.94, 3.45], [13.04, 0.38, 13.51], [8.83, 4.15, 10.64], [7.5, 5.64, 4.58], [7.37, 0.64, 7.5], [7.67, 6.17, 10.39]]}}, "density": {"method": "The volume that VASP's r²SCAN+rVV10 gave after the learned potential's quench.", "known_error": "It was about 4% under the measured density in 32 chalcogenide glasses and films.", "g_per_cm3": 4.25}, "thermal_conductivity": {"method": "Calculated by the harmonic theory of Allen and Feldman, in r²SCAN+rVV10 without spin, by our plane-wave PAW DFT code. That relaxed the cell's atoms again at its volume, to 0.003 eV/Å, and found its force constants by perturbation theory, at 300 eV and Γ. They were interpolated to 4×4×4 wavevectors, with the long-ranged forces of the Born charges. A mode's diffusivity sums its couplings to the others by the heat flux, and we gave that sum's delta function a Gaussian's standard deviation of 0.57 meV, which is four spacings of the lower half of the modes. The modes have Bose–Einstein statistics, and the structure is frozen at every temperature. Anharmonicity, the long free paths of sound waves, any electrons' heat and a film's interfaces are left out.", "known_error": "It usually reads low, and it failed its check on changes. For about 35 chalcogenide glasses and films at room temperature, it gave a median of about 0.75 of the measured value, and 0.6 to 1.15 for eight in ten. Most bulk selenides read about 0.7, as did Ge₂Sb₂Te₅, the best-measured film, while one laboratory's films and two Te-rich glasses mostly read high. It followed the changes among bulk Ge–Ga–Se glasses, but among like tellurides it did worse than assuming none. Other temperatures are unchecked, and many such glasses soften or crystallise below 600 K.", "at_300_k_w_per_m_k": 0.233, "along_x_y_and_z_at_300_k_w_per_m_k": [0.205, 0.241, 0.254], "by_temperature_w_per_m_k": {"100 K": 0.196, "150 K": 0.217, "200 K": 0.226, "250 K": 0.23, "300 K": 0.233, "400 K": 0.236, "500 K": 0.237, "600 K": 0.238}}, "dielectric_response": {"method": "Perturbation theory in r²SCAN+rVV10 by our DFT code, on one shifted k-point, with the ions' part from the harmonic modes at Γ. One soft mode can dominate that part in a cell.", "known_error": "These weren't checked against measurements, and defect levels in a quenched cell's gap can inflate them. In 99 chalcogenide cells the electronic constant was a median 6% above that of a method in VASP, and the static one 9%. In this cell, the program warned that the k-points may be too few for this response.", "electronic_dielectric_constant": 12.1, "static_dielectric_constant": 15.8, "mean_born_charges_e": {"Ge": 0.7, "Se": -1.78, "Si": 1.19}}, "run_times": ["r²SCAN+rVV10 relaxation, perturbation theory with a field and Allen–Feldman sums in our DFT code (100 atoms): 760 s on 16 vCPUs (AMD EPYC)."]}